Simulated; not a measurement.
{"formula": "BiAl2Se4", "space_group": "P4/nnc", "property": "Seebeck coefficient against doping and temperature", "of": {"carriers": "electrons"}, "method": {"name": "Boltzmann equation at a constant relaxation time, on HSE06's bands with spin–orbit coupling, as our own script fitted them to its levels and r²SCAN's", "program": "The DFT code and BoltzTraP2 26.3.1", "known_error": "In our only tests with gaps over 1 eV in r²SCAN, on three oxides and TiCoSb, whose gaps reach 2.2 eV, it fell short of all 14 measured coefficients, typically by a third. Our checks add no k-points between the lines that a note describes, so a value can occasionally be off by several times what they show, above all where many bands cross near an edge, as in a supercell."}, "notes": ["Each mass is that of one parabolic band with as many electrons and the same conductivity or Seebeck coefficient.", "The values without an axis are for grains of all orientations side by side.", "While one sign of carrier conducts, the coefficient depends on how the relaxation time changes with energy, and not on its length. The second set of values has scattering in proportion to the density of states, which in doped crystals missed measurements by more, nearly always falling short, and sometimes had the wrong sign.", "The highest power factor is sought among the dopings of 10¹⁷ to 10²¹ per cm³ that give the coefficient the carriers' own sign, and leave the Fermi level within 0.5 eV of the gap.", "Doping only moves the Fermi level in the static crystal's bands, which is crude at 10²¹ per cm³. Phonon drag and polarons are left out, and whether the crystal can be so doped or so heated isn't calculated.", "The remaining notes are on the crystal's structure and ground state.", "Without spin–orbit coupling, the gap in r²SCAN+rVV10 of a compound of Pb, Bi or Po can be far wider than the real one, as it is in PbTe and Bi₂Te₃.", "With spin–orbit coupling a gap in r²SCAN+rVV10 is usually too narrow, so it needn't be nearer the real one than the gap without."], "caution": "The crystal's structure or ground state is in some doubt; see the notes after the results.", "structure": {"origin_choice": 2, "cell": {"a": 7.793, "c": 12.445}, "sites": [["Bi", "4e", 0.25, 0.25, 0.1235], ["Al", "4c", 0.25, 0.75, 0.75], ["Al", "4d", 0.25, 0.75, 0], ["Se", "16k", 0.0785, 0.5893, 0.1253]], "relaxed_in": "r²SCAN+rVV10", "starting_structure": "a calculated one from the Materials Project"}, "values": {"net_doping_per_cm3": [1e+18, 1e+19, 1e+20, 1e+21], "seebeck_coefficient_microvolt_per_K": {"300 K": [-656, -458, -259, -57], "600 K": [-693, -494, -295, -84], "900 K": [-708, -509, -310, -97]}, "seebeck_coefficient_with_scattering_by_density_of_states_microvolt_per_K": {"300 K": [-658, -459, -258, -30], "600 K": [-679, -480, -280, -60], "900 K": [-693, -494, -294, -78]}, "seebeck_coefficient_by_axis_microvolt_per_K": {"a": {"300 K": [-659, -461, -262, -56], "600 K": [-694, -495, -295, -84], "900 K": [-708, -509, -310, -97]}, "c": {"300 K": [-647, -448, -249, -58], "600 K": [-690, -491, -292, -86], "900 K": [-707, -508, -309, -99]}}, "conductivity_over_relaxation_time_1e18_per_ohm_m_s": {"300 K": [0.0092, 0.092, 0.91, 7.9], "600 K": [0.0073, 0.073, 0.72, 5.7], "900 K": [0.0055, 0.055, 0.54, 4.2]}, "conductivity_over_relaxation_time_by_axis_1e18_per_ohm_m_s": {"a": {"300 K": [0.011, 0.11, 1.1, 9.4], "600 K": [0.0086, 0.086, 0.85, 6.7], "900 K": [0.0064, 0.064, 0.63, 4.9]}, "c": {"300 K": [0.0064, 0.063, 0.62, 4.9], "600 K": [0.0048, 0.048, 0.47, 3.6], "900 K": [0.0036, 0.035, 0.35, 2.7]}}, "undoped_seebeck_coefficient_microvolt_per_K": {"900 K": 60}, "undoped_seebeck_coefficient_with_scattering_by_density_of_states_microvolt_per_K": {"900 K": null}, "undoped_seebeck_coefficient_by_axis_microvolt_per_K": {"a": {"900 K": -45}, "c": {"900 K": 334}}, "undoped_conductivity_over_relaxation_time_1e18_per_ohm_m_s": {"900 K": 2e-05}, "undoped_conductivity_over_relaxation_time_by_axis_1e18_per_ohm_m_s": {"a": {"900 K": 2.1e-05}, "c": {"900 K": 1.6e-05}}, "undoped_carriers_of_each_sign_per_cm3": {"900 K": 1800000000000000.0}, "fermi_level_above_the_conduction_band_bottom_eV": {"300 K": [-0.15, -0.09, -0.02, 0.08], "600 K": [-0.33, -0.21, -0.09, 0.06], "900 K": [-0.54, -0.36, -0.18, 0.03]}, "conductivity_mass_in_electron_masses": {"300 K": [3.1, 3.1, 3.1, 3.6], "600 K": [3.8, 3.8, 3.9, 5.0], "900 K": [5.1, 5.2, 5.3, 6.8]}, "seebeck_mass_in_electron_masses": {"300 K": [3.5, 3.5, 3.4, 1.9], "600 K": [2.3, 2.3, 2.3, 1.5], "900 K": [1.8, 1.7, 1.7, 1.2]}, "highest_power_factor_over_relaxation_time_1e10_W_per_m_K2_s": {"300 K": 7.1, "600 K": 8.1, "900 K": 6.9}, "doping_at_that_power_factor_per_cm3": {"300 K": 2e+20, "600 K": 3e+20, "900 K": 3e+20}, "seebeck_coefficient_at_that_power_factor_microvolt_per_K": {"300 K": -181, "600 K": -192, "900 K": -200}, "gap_of_these_bands_eV": 2.1}, "ground_state": {"method": "r²SCAN+rVV10", "program": "dft", "energy_above_hull_meV_per_atom": 0, "magnetic_order": "none"}, "notes_on_the_results": {"notes": ["The bands are r²SCAN's, corrected by a fit to HSE06's own levels at 34 k-points. Near the edges the fit misses a point that is left out of it by about 2 meV, on average.", "The bands have a gap of 2.10 eV.", "The sums count the calculated bands' states within 1.2 eV of the band edges, with BoltzTraP2's limit on the Fermi function's argument (fd._FD_XMAX) set to 60. For the second set, our script finds the mean squared velocity at each energy in bins of 0.005 meV, on up to eight randomly shifted k-meshes.", "BoltzTraP2 interpolated the bands from 224 k-points that symmetry leaves distinct, and misses further points near the edges by about 1 meV. The crystal's lattice planes lie up to 12.4 Å apart, so each k-point near a band edge was put on a line of 12 across the zone, at right angles to those planes. As a check, the sums were repeated with lines of half as many, and with a Fourier series that is smoother from one line to the next, each time with other random shifts. That changes the given tables of Seebeck coefficients and conductivities by 5% or less, with a coefficient's size taken as at least 86 μV/K and at most 500. Any that it changes by over 5%, or doesn't give, is null, as is an axis's coefficient wherever its conductivity is. So is any mass or power factor that rests on one, or itself changes by over 10%, or whose best doping isn't settled.", "The undoped values hang on the gap, and the coefficient above all on the assumption that electrons and holes have the same relaxation time. At 900 K they hold only for a perfect crystal, since a real one's defects can outnumber so few carriers. At 300 and 600 K so few carriers cross the gap that they aren't given.", "The remaining notes are on the crystal's structure and ground state.", "The ground state's band edges weren't searched for again with spin–orbit coupling, so its gap with that may be too wide."]}, "run_times": {"this_property": ["r²SCAN single point (28 atoms, 18 k-points): 23 s on 4 vCPUs (AMD EPYC).", "r²SCAN single point (28 atoms, 75 k-points): 14 s on 16 vCPUs (AMD EPYC).", "r²SCAN single point with band energies, 6 runs (28 atoms, 18 k-points): from 11 s (bands at 8 k-points) to 19 s (bands at 30 k-points) on 16 vCPUs (AMD EPYC), summing to 1.7 min.", "r²SCAN+SOC single point with band energies, 7 runs (28 atoms, 18 k-points): from 17 s (bands at 3 k-points) to 1.7 min (bands at 34 k-points) on 16 vCPUs, summing to 6.2 min.", "Gaussian-process model of a hybrid's correction to the bands, 3 runs: 2 s each on 4 vCPUs, summing to 6 s.", "HSE06+SOC single point with band energies, 5 runs (28 atoms, 8 k-points, bands at 6 k-points, light settings): 12 to 20 min each on 8 vCPUs (Intel Xeon), summing to 71 min.", "r²SCAN+SOC single point with band energies, 4 runs (28 atoms, 18 k-points, bands at 36 k-points): 95 s to 2.1 min each on 16 vCPUs (Intel Xeon), summing to 7.3 min.", "BoltzTraP2, band interpolation and Boltzmann transport, 3 runs (28 atoms, 21 bands): from 7 s (224 irreducible k-points) to 8 s (182 irreducible k-points) on 4 vCPUs (AMD EPYC), summing to 23 s.", "Together these used 14 vCPU-hours."]}}